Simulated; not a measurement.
{"what": "The least recoil energy that knocks HfBr₃ off a surface, as in sputtering and in the ion step of plasma atomic layer etching", "surface": "a rearranged form of bare monoclinic HfO₂(001), then modified (O replaced by 2 Br: 6 in the cell, or 5.7 per nm²)", "kick": "It's given to the group HfBr₃, led by its Hf, with ligands that it shared with its neighbours, along the outward normal. All its atoms get the same velocity, whereas a real collision usually hits one. Of a recoil of the Hf alone, only 43% would be the motion of the group as a whole, so its threshold could be quite different.", "series": "Other records change the material, its ending, the modifier, its coverage, the kicked atoms or the angle.", "method": "Born–Oppenheimer molecular dynamics in plane-wave PAW DFT, with r²SCAN in VASP, a cutoff of 400 eV and no dipole correction. It has Γ alone, Gaussian smearing of 0.08 eV, whose free energy it follows, and the PAW files Br, Hf_pv and O.", "search": "The kicked atoms are given one common velocity, and the rest start still, at 0 K. Velocity Verlet moves them on VASP's forces, with no thermostat and a time step that keeps each move under about 0.1 Å. As bonds stretch, the electrons are solved again from spin-polarised starts, and a lower state is taken. A trial near the threshold then goes back to about where that state became the lower. The energy that it still gains is added to the outward motion of the kicked atoms and their ligands. A trial ends once the leading atom has turned back, or has come clear, with whatever it carries, by 2.5 Å more than the covalent radii's sum and at least 4 Å, or by 0.8 Å less once it's over the whole slab and pulled by under 0.2 eV/Å. One that does neither in 1.6 ps or 700 steps, or that nears the slab's next image, counts as not leaving. One that is clear counts as leaving if it has energy to spare. That is its kinetic energy along the normal, less the binding that remains and the numerical drift of the total energy, of which a hot molecule, or one with atoms that weren't kicked, is charged only its rise's share. The binding comes from the slab and the fragment calculated apart, each neutral and as it stands. Kicks are tried until one that takes it off and one that doesn't lie within 6%. That assumes that a stronger kick never does less, which can fail where the atom runs into others or can take them with it. Where that seemed likely, a weaker kick was tried too.", "limits": "This is one site and one direction, and counts only the first flight. What leaves is taken to be neutral, and the electrons stay in their lowest state that was found. Their total spin is free to change, which a real flight may be too quick for, and would then cost more. There are no vibrations, which would spread the threshold, and no spin–orbit coupling, which would lower it for a heavy open-shell atom. It isn't the ion energy at which sputtering begins, since an ion passes on only part of its energy, and that has to be turned outwards.", "check_against_measurements": "Three thresholds in r²SCAN were checked against electron-beam damage. A threshold's largest part is the energy to free an atom, which was checked by 24 elements' cohesive energies, without zero-point or spin–orbit terms. In r²SCAN those are a mean of 0.36 eV (6%) off, and the differences between elements 0.51 eV (25%), of which 94% have the right sign. The three thresholds meet the marks that were set beforehand, and those differences miss theirs, of 20%. Neither check has a surface of this sort, so it's unchecked.", "slab": "Hf₃₂Br₁₂O₅₈, over 106 Å². The slab was cut from the bulk crystal, with 4 trilayers, of which the lowest is held. Its back is bare and relaxed. All that, and any count in its name, describes the surface as it was first made. A further search with nothing added, on learned potentials and then in DFT, found a rearranged form, which is the start here. Its energy against the first, in eV a cell, is -0.35 in r²SCAN+rVV10, -0.07 in RPBE and -0.15 in rev-vdW-DF2. Back bonds broken: 2 Hf–O. New ones: 2 Hf–O. A real surface needn't have this form. The modified layer is the lowest, in r²SCAN+rVV10 in our DFT code, of those that learned potentials proposed after 12,322 trial structures. A plasma leaves a layer that is less ordered, and often thicker. Its lattice is r²SCAN+rVV10's, from our DFT code. Its free atoms were relaxed in r²SCAN in VASP, to a largest force of 0.04 eV/Å.", "threshold_in_r²SCAN": {"eV": 16.5, "between_eV": [16.14, 16.83], "found": "as the middle of those two kicks, to within 2.1%", "the_Hf_leaves_just_above_it_as": "Hf₂Br₅O₂"}, "doubts": ["Some of these results are doubtful; see the notes after them."], "the_kicked_atoms": {"about": "In r²SCAN, before the kick. Bonds are judged by distance, up to 1.25 times the covalent radii's sum, but none is counted between a compound's cations, and only one for an H on a non-metal. Bader's charges scatter by about 0.1 e between like atoms.", "kicked_mass_Da": 418.2, "depth_of_the_Hf_under_the_highest_atom_Å": 1.78, "bonds_to_the_rest_Å": {"Hf–O": [2.02, 2.03], "Hf–Br": [3.46], "Br–Hf": [2.85]}, "bonds_within_the_group_Å": {"Hf–Br": [2.44, 2.49, 2.64]}, "Bader_charges_e": {"the_kicked_Hf": 2.33, "the_whole_group": 0.64, "mean_of_the_atoms_that_hold_it": {"Br": -0.65, "Hf": 2.34, "O": -1.27}}, "the_slab's_gap_on_these_k_points_eV": 3.53}, "frozen_removal_energy": {"about": "The energy to take the kicked atoms far away with every atom frozen, theirs and the slab's, as single points on the r²SCAN structure. The slab and the free atoms are each neutral, and each the lowest that a few starting spins led to. The other methods start from r²SCAN's electronic states, and only rVV10 has long-range dispersion. Nothing relaxes, so it's more than a desorption energy.", "eV": {"r²SCAN": 8.24, "r²SCAN+rVV10": 8.83, "PBEsol": 8.12, "RPBE": 6.47, "HSE06": 8.06}, "the_methods": "agree that it costs energy", "spread_eV": 2.36, "spread_%_of_r²SCAN's": 28.6, "moments_in_r²SCAN_μB": {"free HfBr₃": 1, "the slab that is left": 0.98}}, "trials_in_r²SCAN": [{"kick_eV": 11.84, "outcome": "the Hf turned back", "after_fs": 770, "steps_calculated": 258, "highest_rise_of_the_group's_centre_Å": 6.41, "drift_of_the_total_energy_%_of_the_kick": 7.2}, {"kick_eV": 14.8, "outcome": "the Hf turned back", "after_fs": 707, "steps_calculated": 237, "highest_rise_of_the_group's_centre_Å": 6.86, "drift_of_the_total_energy_%_of_the_kick": 5.9}, {"kick_eV": 16.14, "outcome": "the Hf turned back", "after_fs": 626, "steps_calculated": 210, "highest_rise_of_the_group's_centre_Å": 7.22, "drift_of_the_total_energy_%_of_the_kick": 4.7}, {"kick_eV": 16.83, "outcome": "Hf₂Br₅O₂ leaves", "after_fs": 495, "steps_calculated": 167, "highest_rise_of_the_group's_centre_Å": 7.5, "binding_that_remains_eV": 1.64, "spare_eV": 0.78, "drift_of_the_total_energy_%_of_the_kick": 4.4}, {"kick_eV": 17.54, "outcome": "Hf₂Br₅O₂ leaves", "after_fs": 487, "steps_calculated": 166, "highest_rise_of_the_group's_centre_Å": 7.63, "binding_that_remains_eV": 1.83, "spare_eV": 1.35, "drift_of_the_total_energy_%_of_the_kick": 4.4}, {"kick_eV": 18.5, "outcome": "Hf₂Br₅O₂ leaves", "after_fs": 464, "steps_calculated": 163, "highest_rise_of_the_group's_centre_Å": 7.69, "binding_that_remains_eV": 2.12, "spare_eV": 1.86, "drift_of_the_total_energy_%_of_the_kick": 4.2}], "the_slowest_flight_that_left": {"about": "In r²SCAN, after the kick of 16.83 eV. The rise, the kinetic energy and the pull are along the normal, for the centre of mass of the kicked atoms with any ligands that hung on them, less any that have broken away. Their moment is that within the PAW spheres, which hold only part of it.", "columns": ["fs", "rise_Å", "kinetic_energy_eV", "the_cell's_potential_energy_eV", "pull_back_eV_per_Å", "moment_μB"], "rows": [[20.04, 0.55, 15.24, 1.3, 4.02, 0.0], [38.04, 1.01, 13.56, 2.24, 2.85, 0.0], [58.57, 1.51, 12.77, 2.58, 0.51, 0.0], [79.57, 2.02, 12.44, 3.39, 1.12, 0.0], [100.57, 2.52, 11.62, 3.71, 2.21, 0.0], [124.13, 3.05, 10.21, 3.78, 2.99, 0.0], [147.84, 3.54, 8.67, 4.59, 3.16, 0.0], [171.84, 4.0, 7.36, 5.16, 2.44, 0.0], [201.84, 4.53, 5.89, 5.6, 3.3, 0.0], [234.84, 5.03, 4.45, 6.63, 1.84, 0.0], [270.84, 5.52, 3.39, 7.35, 1.34, 0.0], [312.84, 6.02, 2.71, 8.56, 1.65, 0.0], [360.84, 6.53, 1.76, 9.51, 3.18, 0.0], [423.83, 7.01, 0.88, 9.75, -1.46, 0.0], [494.94, 7.5, 0.89, 9.2, 2.44, 0.0]], "hardest_pull_eV_per_Å": 4.02, "at_a_rise_of_Å": 0.55, "as_Hf₂Br₅O₂_comes_clear": {"angle_from_the_normal_deg": 16, "kinetic_energy_of_its_sideways_motion_eV": 0.22, "kinetic_energy_of_its_rotation_and_vibration_eV": 2.42, "kinetic_energy_of_the_slab_eV": 2.94, "largest_move_of_an_atom_of_the_slab_Å": 1.45}}, "tests_of_the_method": {"The frozen removal energy in r²SCAN on a shifted 2×2 mesh": {"eV": 8.26, "difference_eV": 0.02, "difference_%": 0.2}}, "structure": {"about": "In Å, with atoms counted from 0.", "cell": [[10.179, 0.0, 0.0], [0.0, 10.368, 0.0], [0.0, 0.0, 27.8]], "symbols": ["O", "O", "O", "O", "O", "O", "O", "O", "Hf", "Hf", "Hf", "Hf", "Hf", "Hf", "Hf", "Hf", "O", "O", "O", "O", "O", "O", "O", "O", "O", "O", "O", "O", "O", "O", "O", "O", "Hf", "Hf", "Hf", "Hf", "Hf", "Hf", "Hf", "Hf", "O", "O", "O", "O", "O", "O", "O", "O", "O", "O", "O", "O", "O", "O", "O", "O", "Hf", "Hf", "Hf", "Hf", "Hf", "Hf", "Hf", "Hf", "O", "O", "O", "O", "O", "O", "O", "O", "O", "O", "O", "O", "O", "Hf", "Hf", "Hf", "Hf", "Hf", "Hf", "Hf", "Hf", "O", "O", "O", "Br", "O", "Br", "Br", "Br", "Br", "O", "Br", "Br", "Br", "Br", "Br", "Br", "Br"], "positions": [[4.043, 3.686, 2.0], [4.043, 8.87, 2.0], [9.132, 3.686, 2.0], [9.132, 8.87, 2.0], [1.29, 1.035, 2.263], [1.29, 6.219, 2.263], [6.38, 1.035, 2.263], [6.38, 6.219, 2.263], [2.806, 4.949, 2.895], [2.806, 10.134, 2.895], [7.896, 4.949, 2.895], [7.896, 10.134, 2.895], [0.106, 2.399, 3.099], [0.106, 7.583, 3.099], [5.196, 2.399, 3.099], [5.196, 7.583, 3.099], [1.55, 3.67, 3.667], [1.55, 8.854, 3.667], [6.64, 3.67, 3.667], [6.64, 8.854, 3.667], [3.633, 1.3, 3.998], [3.633, 6.484, 3.998], [8.723, 1.3, 3.998], [8.723, 6.484, 3.998], [3.93, 3.969, 4.552], [3.917, 9.163, 4.591], [9.002, 3.982, 4.609], [9.018, 9.158, 4.554], [0.88, 1.587, 4.983], [0.865, 6.78, 5.002], [5.957, 1.593, 4.992], [5.974, 6.766, 4.981], [2.487, 2.788, 5.439], [2.474, 7.988, 5.455], [7.557, 2.8, 5.459], [7.577, 7.973, 5.438], [4.758, 0.227, 5.848], [4.778, 5.378, 5.798], [9.852, 0.208, 5.8], [9.847, 5.418, 5.861], [1.223, 4.122, 6.31], [1.242, 9.353, 6.307], [6.336, 4.15, 6.319], [6.314, 9.31, 6.297], [3.161, 1.278, 6.743], [3.217, 6.45, 6.678], [8.301, 1.28, 6.689], [8.258, 6.475, 6.751], [3.634, 3.814, 7.076], [3.578, 9.004, 7.154], [8.669, 3.821, 7.202], [8.717, 8.996, 7.08], [0.452, 1.002, 7.684], [0.433, 6.144, 7.69], [2.823, 1.247, 9.4], [5.561, 6.167, 7.674], [2.117, 4.939, 8.032], [2.048, 10.142, 8.106], [7.141, 4.93, 8.15], [7.196, 10.104, 8.048], [4.285, 2.398, 8.492], [4.352, 7.582, 8.41], [9.4, 2.395, 8.445], [9.328, 7.571, 8.494], [0.744, 3.654, 9.032], [0.824, 8.719, 8.984], [5.94, 3.546, 9.02], [5.844, 8.834, 8.989], [2.714, 6.564, 9.178], [7.817, 1.359, 9.21], [7.961, 6.332, 9.413], [3.153, 3.896, 9.577], [3.181, 9.086, 9.735], [8.322, 3.848, 9.884], [8.235, 9.05, 9.58], [5.524, 0.969, 7.672], [-2.382, 7.235, 12.052], [-1.298, 5.494, 11.17], [1.773, 7.703, 10.471], [6.877, 2.481, 10.549], [6.778, 8.518, 10.874], [3.82, 0.179, 11.035], [1.7, 3.224, 10.754], [10.593, 4.468, 13.875], [8.04, 7.009, 14.057], [5.12, 1.568, 10.349], [0.052, 6.742, 10.419], [0.161, 4.065, 11.771], [2.042, -1.272, 12.685], [9.494, 5.933, 13.151], [3.201, 2.115, 12.794], [5.166, 6.418, 10.779], [10.006, 2.124, 14.453], [7.524, 0.515, 12.314], [5.183, 9.401, 11.627], [6.88, 4.051, 12.69], [9.169, 8.955, 15.016], [10.392, 1.092, 10.831], [2.525, 5.54, 12.323], [5.616, 7.175, 14.621], [8.639, 5.154, 15.833], [12.289, 4.942, 15.654]], "held_atoms": [0, 1, 2, 3, 4, 5, 6, 7, 8, 9, 10, 11, 12, 13, 14, 15, 16, 17, 18, 19, 20, 21, 22, 23], "kicked_atoms": [84, 96, 99, 100], "direction_of_the_kick": [0, 0, 1], "moves_of_over_0.2_Å_by_the_end_of_the_trial_at_16.83_eV": {"Hf 39": [0.01, -0.02, 0.22], "O 52": [-0.08, 0.17, 0.21], "O 53": [-0.09, 0.04, 0.18], "O 54": [-0.13, 0.29, 0.09], "O 55": [-0.14, -0.02, 0.15], "Hf 62": [0.16, 0.3, 0.41], "Hf 63": [-0.15, 0.16, 0.17], "O 64": [0.24, 0.19, 0.31], "O 65": [-0.12, 0.16, 0.1], "O 67": [-0.22, 0.11, 0.03], "O 68": [-0.16, 0.15, 0.03], "O 70": [-0.46, 0.27, 0.11], "O 71": [0.31, 0.23, -0.01], "O 72": [-0.19, 0.26, 0.01], "O 73": [-0.13, 0.27, 0.03], "O 74": [-0.23, 0.17, 0.07], "O 76": [-0.12, 0.51, -0.01], "Hf 77": [-0.58, 0.68, 0.13], "Hf 78": [-0.14, 0.19, 0.07], "Hf 80": [-0.4, 0.22, 0.09], "Hf 81": [-0.14, 0.17, 0.05], "Hf 82": [0.55, -0.03, 0.01], "Hf 83": [-1.16, 0.74, 4.14], "Hf 84": [1.62, -1.88, 7.56], "O 86": [-0.27, 0.26, 0.12], "O 87": [-2.12, 2.25, 7.03], "Br 88": [-0.45, 0.35, -0.1], "O 89": [0.71, -1.34, 6.64], "Br 90": [0.43, 0.01, 0.12], "Br 91": [-0.59, 0.33, 0.52], "Br 92": [-1.81, 1.03, 2.62], "Br 93": [-0.11, 0.21, 0.04], "O 94": [-0.25, 0.18, 0.26], "Br 95": [0.44, 0.21, 0.14], "Br 96": [2.29, -2.32, 7.46], "Br 97": [-0.23, 1.14, 0.86], "Br 98": [-0.92, -0.16, 0.02], "Br 99": [1.75, -2.09, 7.92], "Br 100": [1.9, -1.98, 7.0], "Br 101": [-1.11, 1.7, 1.14]}}, "notes_on_the_results": {"doubts": ["At 16.83 eV, Hf₂Br₅O₂ came clear with no moment, though it has an odd number of electrons when neutral. So it's probably an ion there, and the binding that remains, 1.64 eV (10% of the kick), includes the cost of making it neutral. As an ion, it may leave after a weaker kick."]}, "run_times": ["r²SCAN relaxation in VASP (102 atoms): 399 s on 32 vCPUs (Intel Xeon).", "single point in VASP (r²SCAN), 7 runs (93 to 102 atoms): 88 to 606 s each on 32 vCPUs (AMD EPYC).", "single points of a free atom or molecule in VASP, in several spin states (r²SCAN), 4 runs (4 to 9 atoms): 170 to 475 s each on 16 vCPUs (AMD EPYC, Intel Xeon).", "a leg of a r²SCAN trajectory in VASP, 19 runs (102 atoms): 491 to 4,975 s each on 32 vCPUs (AMD EPYC, Intel Xeon).", "single points in VASP (r²SCAN, r²SCAN+rVV10, PBEsol, RPBE), 2 runs (98 to 102 atoms): 423 to 1,118 s each on 32 vCPUs (AMD EPYC, Intel Xeon).", "single points of a free atom or molecule in VASP, in several spin states (r²SCAN, r²SCAN+rVV10, PBEsol, RPBE) (4 atoms): 227 s on 16 vCPUs (AMD EPYC).", "r²SCAN single point in VASP, with Bader's charges by critic2 (102 atoms): 163 s on 32 vCPUs (AMD EPYC).", "single points in VASP (r²SCAN, HSE06), 2 runs (98 to 102 atoms): 1,019 to 3,251 s each on 32 vCPUs (AMD EPYC).", "single points of a free atom or molecule in VASP, in several spin states (r²SCAN, HSE06) (4 atoms): 192 s on 16 vCPUs (AMD EPYC)."]}